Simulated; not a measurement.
{"formula": "Er2S3", "space_group": "P2_1/m", "property": "orbital make-up of the electronic states", "method": {"name": "r²SCAN, with Löwdin's projections of the states", "program": "our DFT code", "known_error": "In our tests on 61 crystals, our DFT code and VASP agreed within 0.05 eV on a centre and 1 point on a share nine times in ten, but another choice of orbitals often changes a share by 10 to 60% of itself, and typically moves a centre by 0.1 eV, or by 0.3 for an early metal's d and 0.7 for a metal's p."}, "notes": ["Our DFT code projects the states on free atoms' orbitals, made orthogonal by Löwdin's method, and our own script averages over energy, so counts and shares are approximate.", "A shell's centre is the mean energy of the middle 80% of its filled states, over all its element's atoms, and its marks are the means around their 10% and 90% points. Its count includes its share of the bonds, so a formally empty shell has one too.", "Energies are from the valence-band top, and states are counted down to −17 eV. A shell may have gaps between its marks, so its centre is a mean and needn't be a level. Weight in a distant band can pull a mark far out, and the centre too.", "The shares of the highest filled and the lowest empty state are means over any states that are degenerate with them. Those within 0.3 eV can differ, since a flatter band nearby can outweigh that state.", "The rest of the states lies in shells that aren't named, such as most elements' outer s, or in no orbital, as between the atoms. Most metals' empty p shells aren't projected on, so their neighbours' counts and shares take in part of that weight.", "The d shell of Er is wide enough to take in part of the neighbours' states, so its weight in the filled states can be too high.", "The remaining notes are on the crystal's structure and ground state.", "A real form can lie above another if it is made at high pressure or temperature. DFT can also misrank two forms, as r²SCAN puts rutile above anatase, and hcp Co above bcc.", "Er is calculated as trivalent, with its 4f electrons held in the core, so their moment and levels are left out. Its PAW file is pslibrary's, regenerated with an added f projector that was set by agreement with VASP.", "The gap in r²SCAN is typically 20 to 30% too narrow, by our tests."], "caution": "The crystal's structure or ground state is in some doubt; see the notes after the results.", "structure": {"cell": {"a": 10.077, "b": 3.975, "c": 17.489, "beta": 98.64}, "sites": [["Er", "2e", 0.0131, 0.25, 0.1006], ["Er", "2e", 0.3112, 0.25, 0.4797], ["Er", "2e", 0.3124, 0.25, 0.7793], ["Er", "2e", 0.3758, 0.25, 0.0701], ["Er", "2e", 0.6699, 0.25, 0.7183], ["Er", "2e", 0.9515, 0.25, 0.3852], ["S", "2e", 0.1328, 0.25, 0.969], ["S", "2e", 0.1815, 0.25, 0.3187], ["S", "2e", 0.2309, 0.25, 0.6273], ["S", "2e", 0.4477, 0.25, 0.9247], ["S", "2e", 0.4928, 0.25, 0.2322], ["S", "2e", 0.5485, 0.25, 0.5759], ["S", "2e", 0.7898, 0.25, 0.8681], ["S", "2e", 0.8624, 0.25, 0.2174], ["S", "2e", 0.8844, 0.25, 0.5323]], "relaxed_in": "r²SCAN", "starting_structure": "a measured one from the Crystallography Open Database"}, "values": {"filled_shells": {"Er 5d": {"electrons_per_atom": 1.8, "centre_eV": null, "lower_mark_eV": null, "upper_mark_eV": -1.2}, "S 3p": {"electrons_per_atom": 4.7, "centre_eV": -2.23, "lower_mark_eV": -3.8, "upper_mark_eV": -0.8}}, "shares_within_0.3_eV_of_the_valence_band_top_percent": {"S 3p": 92, "Er 5d": 6, "the rest": 3}, "shares_within_0.3_eV_of_the_conduction_band_bottom_percent": {"Er 5d": 81, "S 3p": 9, "the rest": 10}, "shares_of_the_highest_filled_state_percent": {"S 3p": 95, "Er 5d": 3, "the rest": 3}, "shares_of_the_lowest_empty_state_percent": {"Er 5d": 79, "S 3p": 7, "the rest": 14}}, "ground_state": {"method": "r²SCAN", "program": "our DFT code", "energy_above_hull_meV_per_atom": 11, "magnetic_order_without_4f_moments": "none"}, "notes_on_the_results": {"notes": ["Part of Er 5d lies far down, among the s bands, which pull its lower mark down to −11.9 eV, and can pull its centre too, which comes out at −3.71 eV, so neither is given as a value.", "The remaining notes are on the crystal's structure and ground state.", "The crystal lies 11 meV per atom above another structure of this formula, one built by analogy with a form of Tm₂S₃, in space group Ia-3."]}, "run_times": {"this_property": ["Our DFT code, r²SCAN single point with density of states (30 atoms, 63 k-points, 336-point k-mesh for the density of states): 1.9 min on 16 vCPUs (AMD EPYC)."]}}